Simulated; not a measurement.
{"formula": "TiO2", "space_group": "P4_2/mnm", "property": "point defect", "of": {"defect": "Sc on Ti's site"}, "method": {"name": "HSE06 supercell at one k-point, with the atoms relaxed from where r²SCAN left them after a search in PBEsol, and corrected for its size, with r²SCAN's changes of energy in a larger supercell of 192 atoms", "program": "VASP 6.6.1, with our DFT code for the band gap and the permittivities, and pydefect 0.10.1 for the correction", "known_error": "Only two deep acceptors' levels were checked, which were 0.06 and 0.13 eV deeper than measured; those tests had no larger supercell and no relaxation in the hybrid. This method failed a later check on 3d metals on a host atom's site, though it would have passed without the cases in Ge. It missed 10 of 29 measured levels, and we allowed at most a fifth. With each missed one put at a band edge, it was off by 22% of the gap on average, and a guess of mid-gap by 22%. That leaves out 16 more, which it hadn't settled or hadn't been run for. Of the 14 in hosts other than Ge it missed 1, and was off by 9%, against that guess's 22%."}, "notes": ["Charges from +1 to −1 were calculated, in a supercell of 78 atoms whose images lie 9.7 Å apart. There, at one mean-value k-point, away from Γ, VASP relaxed 14 defect structures with PBEsol, and then, with r²SCAN, the best at each charge that the defect held. A relaxation stops, often at its first step in the second functional, once it is predicted to gain under 4 meV more in the first or 8 meV in the second, and that gain is counted. One that runs out of steps may have up to 50 meV left. The size correction (after Kumagai and Oba) uses a static permittivity of over 200.", "Where Sc has a partly filled d or f shell, its levels are less sure, since its starting structures and spins come from semilocal functionals, and a hybrid too can misplace such a shell.", "This Sc has no valence electron left to give once the defect's charge is −1, so at +1 the further holes are on the host's atoms. Only the nearest neighbours are listed, so longer bonds may be left out.", "In such a compound of Ti, HSE06's gap may be too wide as well as too narrow, and the levels' depths err with it.", "The remaining notes are on the crystal's structure and ground state.", "A real form can lie above another if it is made at high pressure or temperature. DFT can also misrank two forms, as r²SCAN puts rutile above anatase, and hcp Co above bcc.", "The gap in r²SCAN is typically 20 to 30% too narrow, by our tests."], "values": {"host_band_gap_eV": 3.4, "stable_charges": [1, -1], "transition_levels": [{"charges": "+1/-1", "above_valence_band_eV": 0.31, "below_conduction_band_eV": 3.09}]}, "structure": {"cell": {"a": 4.597, "c": 2.954}, "sites": [["Ti", "2a", 0, 0, 0], ["O", "4f", 0.3046, 0.3046, 0]], "relaxed_in": "r²SCAN", "starting_structure": "a measured one from the Crystallography Open Database"}, "ground_state": {"method": "r²SCAN", "program": "our DFT code", "energy_above_hull_meV_per_atom": 14, "magnetic_order": "none"}, "notes_on_the_results": {"notes": ["VASP then relaxed the perfect cell and two of the defect's structures in HSE06, on the same lattice. The perfect cell's atoms moved by up to 0.01 Å, which gained 0.03 eV, and the defect's structures were given the same moves beforehand. The valence-band top is the perfect cell's highest level, moved by r²SCAN's step from its k-point to the true top. The gap of 3.40 eV is HSE06's by our DFT code on r²SCAN's structure, plus the 0.02 eV by which relaxing widened it at the cell's k-point.", "With r²SCAN, VASP also relaxed the states that are stable or nearly so in a larger supercell, of 192 atoms whose images lie 13.0 Å apart, and corrected them likewise. That changed their energies by +0.05 eV at +1 and +0.03 eV at −1. HSE06 wasn't run in that cell, and its energies at those charges are given the same changes.", "As the Fermi level rises through the gap, the defect's charge goes from +1 to −1. (+1/−1) lies 0.31 eV above the valence-band top and 3.09 eV below the conduction-band bottom. It takes more than one electron at once (negative U), and there the charge 0 lies 0.31 eV higher by a hydrogen-like estimate.", "Counting from the valence-band top, the study from r²SCAN's energies, in HSE06's gap of 3.38 eV on r²SCAN's structure, has (+1/−1) at 0.03 eV.", "At a charge of −1, it has 6 O at 2.07 Å, where Ti had 6 O at 1.94 to 1.99 Å. At a charge of +1, it has 6 O at 1.97 to 2.13 Å, where Ti had 6 O at 1.94 to 1.99 Å, and lies 0.3 Å off the site, and one O atom has moved 1.0 Å off its site, and two O have formed a bond of 1.45 Å.", "The defect's own relaxation in HSE06 gained 0.07 eV at +1 and 0.01 eV at −1.", "The functionals r²SCAN, HSE06 and DD-RSH-CAM agree that this defect can turn positive (a donor level) or negative (an acceptor level), and that it is stable at a charge of +1 and −1. A level counts here however deep it is, and needn't dope the crystal. Further charges may be stable in r²SCAN. The one level that can be compared is (+1/−1): r²SCAN, HSE06 and DD-RSH-CAM put it 1%, 9% and 15% of the way up their gaps, and differ by 14% of the gap. These results aren't independent: each hybrid starts from r²SCAN's structures and spins and tries no other charge, and r²SCAN takes HSE06's band edges.", "Across a series of dopants on Ti's site in this crystal, r²SCAN, HSE06 and DD-RSH-CAM mostly agree on the trend of the levels that all three give as values. Among 10 dopants, 41 pairs of those levels have the same charges and lie at least 5% of the gap apart in some functional, and all three put 37 of these pairs in the same order. That leaves out any level that one of them doesn't settle, on which they may agree less. On whether a dopant can turn positive, negative, both or neither anywhere in the gap, they agree for 12 of the 13 whose stable charges all three give.", "The remaining notes are on the crystal's structure and ground state.", "The crystal lies 14 meV per atom above another structure of this formula, a measured one (COD 7206075) in space group I4_1/amd."]}, "run_times": {"this_property": ["Our DFT code, r²SCAN single point (6 atoms, 144 k-points): 5 s on 4 vCPUs (AMD EPYC).", "Our DFT code, HSE06 single point with band energies (6 atoms, 200 k-points, bands at 3 k-points): 17 s on 16 vCPUs (AMD EPYC).", "Our DFT code, r²SCAN single point with band energies (6 atoms, 490 k-points, bands at 4 k-points): 9 s on 4 vCPUs (Intel Xeon).", "Our DFT code, r²SCAN DFPT Γ-point phonons, permittivity and Born charges with their ground state (6 atoms, 216 k-points, further k-points of its own for the field's response): 23 s on 4 vCPUs (AMD EPYC).", "Our DFT code, r²SCAN DFPT Γ-point phonons with their ground state (6 atoms, 882 k-points): 14 s on 16 vCPUs (AMD EPYC).", "pydefect, finite-size charge corrections, 22 runs: 1 to 4 s each on 4 vCPUs (AMD EPYC), summing to 55 s.", "Its runs, timed or not, include those on the perfect crystal, and the semilocal search for the defect's structures."]}}